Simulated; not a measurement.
{"series": "infrared bands: on several surfaces: HfI₄ binds at X–H and loses I as HI", "what_changes": "the surface", "about": "These values are gathered from the members' own records, and the series may have further members that aren't given here. A pair of members is compared in the methods that have both. The methods disagree on it if two put it in opposite orders, each by more than any stated margin, and it's otherwise too close to tell if one is within that margin. Signs are counted likewise. A percentage is null where the mean size is within the margin. Agreement between methods doesn't show that they're right.", "quantities": [{"quantity": "the harmonic wavenumber of the highest heavy-atom stretch of OH on A and M, after the step, in cm⁻¹", "methods_and_checks": ["Plane-wave PAW DFT on slabs in VASP 6.6.1, with each method's force constants at its own minimum, for the atoms around the named group alone. In the quantity's name, M stands for an added group's central atom, A for one of the face's own atoms other than C, N, O or a chalcogen, and Hal for a halogen. A mean is over r²SCAN+rVV10's modes of that motion, by our code's assignment, whatever their phase or intensity, so neither it nor a highest mode need be where a member's band peaks. The other methods' modes are matched to those. Anharmonicity, which these values lack, lowers a stretch of H by about 4%, or more if it's hydrogen-bonded. Against 27 measured bands of groups on oxides and nitrides, mostly as powders or films, r²SCAN+rVV10's wavenumbers (with anharmonicity for stretches of H, and otherwise harmonic) are a median 1.5% off, or 27 cm⁻¹, with 11 too high. 25 are within 6%, and the worst is 9% off. Of 24 differences of 20 cm⁻¹ or more between like bands, 19 have the right sign, and their median error is 60%. 2 more measured bands couldn't be matched with a calculated one. 1 hadn't finished, and couldn't turn the verdict. That missed our marks, which were a median of 2.5%, nine in ten within 6%, four signs in five, and differences to 50%."], "members": [{"member": "hydroxylated monoclinic HfO₂(-111), with 2.3 terminal OH and 2.3 bridging OH per nm²", "note": "Here it's the highest heavy-atom stretch of OH on two Hf.", "r²SCAN+rVV10": 467.0, "rev-vdW-DF2": 447.0, "PBEsol": 461.0}, {"member": "α-cristobalite SiO₂(101) with 4.9 single silanols per nm²", "note": "Here it's the highest heavy-atom stretch of OH on Hf and Si.", "r²SCAN+rVV10": 817.0, "rev-vdW-DF2": 788.0, "PBEsol": 796.0, "HSE06-D3(BJ)": 825.0}], "agreement": {"margin": 10.0, "all methods": {"on_each_member's_sign": {"agree": 2, "disagree": 0}, "on_each_pair's_order": {"agree": 1, "disagree": 0}}, "rev-vdW-DF2 against r²SCAN+rVV10": {"on_each_member's_sign": {"agree": 2, "disagree": 0}, "on_each_pair's_order": {"agree": 1, "disagree": 0}, "mean_difference": -24.5, "mean_absolute_difference_as_percent_of_the_mean_size": 3.8, "mean_absolute_difference_in_changes_between_members_as_percent_of_their_mean_size": 2.6}, "PBEsol against r²SCAN+rVV10": {"on_each_member's_sign": {"agree": 2, "disagree": 0}, "on_each_pair's_order": {"agree": 1, "disagree": 0}, "mean_difference": -13.5, "mean_absolute_difference_as_percent_of_the_mean_size": 2.1, "mean_absolute_difference_in_changes_between_members_as_percent_of_their_mean_size": 4.3}}}]}